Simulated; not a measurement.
{"formula": "BaSnO2", "space_group": "P2_1/c", "property": "band gap under pressure", "method": {"name": "r²SCAN, from cells of slightly less and more volume with the shape and atoms relaxed, at 0 K", "program": "dft", "known_error": "In our tests of r²SCAN on nine mostly stiff crystals without moments, the gap's dE/d ln V was on average 1.0 eV from the measured one and its dE/dP 7 meV per GPa, though a soft crystal's error per GPa can be many times that."}, "notes": ["The slopes leave out spin–orbit coupling, which can change them.", "The remaining notes are on the crystal's structure and ground state.", "The gap in r²SCAN is typically 20 to 30% too narrow, by our tests."], "structure": {"cell": {"a": 5.268, "b": 11.015, "c": 5.464, "beta": 92.37}, "sites": [["Ba", "4e", 0.0149, 0.1263, 0.2418], ["Sn", "4e", 0.4893, 0.6285, 0.7556], ["O", "4e", 0.1221, 0.1288, 0.7329], ["O", "4e", 0.448, 0.6979, 0.1063]], "relaxed_in": "r²SCAN", "starting_structure": "a calculated one from the Open Quantum Materials Database"}, "values": {"gap_slope_with_pressure_meV_per_GPa": -42.3, "gap_slope_with_log_volume_eV": 2.18, "least_direct_gap_slope_with_log_volume_eV": 1.76, "hydrostatic_bulk_modulus_GPa": 51.7}, "ground_state": {"method": "r²SCAN", "program": "dft", "energy_above_hull_meV_per_atom": 89, "band_gap_eV": 1.8, "band_gap_with_spin_orbit_eV": 1.8, "magnetic_order": "none"}, "notes_on_the_results": {"notes": ["With 2% less and more volume (steps of 0.02 in ln V), and the shape and atoms relaxed, the pressure changes by +1.10 and −0.96 GPa, which is a bulk modulus of 51.7 GPa. Each 1% of volume changes a by 0.31%, b by 0.45% and c by 0.24%, and the angles too.", "The r²SCAN gap changes by −44 meV when squeezed and by +44 meV when stretched, so dE/d ln V is 2.18 eV and dE/dP is −42.3 meV per GPa.", "The least direct gap changes by −35 meV when squeezed and by +35 meV when stretched, so its dE/d ln V is 1.76 eV and its dE/dP is −34.0 meV per GPa."]}, "run_times": {"this_property": ["r²SCAN relaxation in a fixed cell, 7 runs (16 atoms, 128 k-points): from 15 s (2 steps) to 28 s (6 steps) on 16 vCPUs (AMD EPYC), summing to 2.6 min.", "r²SCAN single point with band energies, 3 runs (16 atoms, 36 k-points, bands at 29 k-points): 18 to 19 s each on 4 vCPUs (AMD EPYC), summing to 55 s.", "Together these used 45 vCPU-minutes."]}}